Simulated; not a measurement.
{"formula": "PbMoO4", "space_group": "I4_1/a", "property": "the elastic constants, and the bulk, shear and Young's moduli", "method": {"name": "small strains, starting from the crystal as relaxed in vdW-DF3-opt2", "program": "VASP 6.6.1", "run_in": "vdW-DF3-opt2", "as_run": ["VASP strained the relaxed crystal, in vdW-DF3-opt2."], "in_general": "The cell is strained slightly along each independent direction, its atoms are relaxed, and the elastic constants are read from the stresses, in the ground state's own method and magnetic order. The moduli are Hill's means for a dense polycrystal at 0 K. They say how a perfect crystal gives at first, and nothing of when it yields or breaks. Our DFT code, VASP or ABINIT gives the forces and stresses, and our own scripts fit the constants to them. Outside our DFT code they also relax the atoms, and they correct VASP's stress for its cutoff."}, "notes": ["VASP strained the relaxed crystal, in vdW-DF3-opt2."], "values": {"bulk_modulus_in_GPa": 74, "shear_modulus_in_GPa": 27, "Young's_modulus_in_GPa": 72}, "structure": {"origin_choice": 2, "cell": {"a": 5.455, "c": 12.083}, "sites": [["Pb", "4a", 0, 0.25, 0.125], ["Mo", "4b", 0, 0.25, 0.625], ["O", "16f", 0.1402, 0.0159, 0.7066]], "relaxed_in": "vdW-DF3-opt2", "starting_structure": "a measured one from the Crystallography Open Database"}, "notes_on_the_results": {"notes": ["Elastic constants in GPa (atoms relaxed under strains of about 1%, x along a and y in the plane of a and b): C₁₁ = 112, C₁₂ = 69.0, C₁₃ = 53.2, C₃₃ = 95.2, C₄₄ = 27.0, C₆₆ = 40.9, C₁₆ = −12.6.", "A polycrystal, by Hill's mean: bulk modulus 73.7 GPa, shear modulus 26.8 GPa, Young's modulus 71.7 GPa, Poisson's ratio 0.34."]}, "run_times": {"this_calculation": ["The learned potential PET-OMat, finite-difference Hessian to precondition DFT's relaxation, 5 runs (12 atoms): 8 to 10 s each on 4 vCPUs (AMD EPYC), summing to 47 s.", "VASP, vdW-DF3-opt2 relaxation in a fixed cell for the elastic constants, 5 runs (12 atoms, 128 k-points): from 92 s (1 step) to 22 min (5 steps) on 16 vCPUs, summing to 57 min.", "Together these used 15 vCPU-hours."]}}